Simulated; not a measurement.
{"formula": "Zr2BiAs", "space_group": "R-3m", "property": "Bader charges", "method": {"name": "r²SCAN, with Bader's analysis of the density", "program": "our DFT code", "known_error": "In our tests on over 100 crystals, our DFT code's and VASP's mean charges of an element differed by 0.01 e in the median, and by about 0.3 e at most, in perchlorates, where our DFT code's match a calculation with all the electrons."}, "notes": ["A Bader charge is not an oxidation state: in a salt it's usually smaller, and in an alloy it also counts how the atoms share the space.", "Our own script averages the atoms' charges, and gives any maximum of the density on a bond between two like atoms of a non-metal or metalloid to those atoms.", "Electrons between the atoms, as in an electride, count as an atom's unless the density has a maximum there.", "The values leave out spin–orbit coupling."], "caution": "The crystal's structure or ground state is in some doubt; see the notes after the results.", "structure": {"cell": {"a": 3.981, "c": 20.394}, "sites": [["Zr", "6c", 0, 0, 0.2345], ["Bi", "3a", 0, 0, 0], ["As", "3b", 0, 0, 0.5]], "relaxed_in": "r²SCAN", "starting_structure": "a calculated one from the Alexandria database"}, "values": {"mean_charges_e": {"Zr": 1.53, "Bi": -1.23, "As": -1.83}, "mean_basin_volumes_Å3": {"Zr": 15.8, "Bi": 35.0, "As": 26.7}}, "ground_state": {"method": "r²SCAN", "program": "our DFT code", "energy_above_hull_meV_per_atom": 101, "magnetic_order": "none"}, "notes_on_the_results": {"notes": ["The remaining notes are on the crystal's structure and ground state.", "The crystal lies 101 meV per atom above another structure of this formula, one from OQMD in space group P6_3/mmc."]}, "run_times": {"this_property": ["Our DFT code, r²SCAN single point with Bader charges (4 atoms, 2,704 k-points): 13 s on 4 vCPUs (AMD EPYC)."]}}